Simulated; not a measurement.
{"formula": "Ni6Pt5Ga", "space_group": "Immm", "property": "Bader charges", "method": {"name": "r²SCAN, with Bader's analysis of the density", "program": "our DFT code", "known_error": "In our tests on over 100 crystals, our DFT code's and VASP's mean charges of an element differed by 0.01 e in the median, and by about 0.3 e at most, in perchlorates, where our DFT code's match a calculation with all the electrons."}, "notes": ["Sites are numbered by element in the order of the structure's list, and are given only where an element's atoms differ by 0.05 e or more.", "A Bader charge is not an oxidation state: in a salt it's usually smaller, and in an alloy it also counts how the atoms share the space.", "Our own script averages the atoms' charges, and gives any maximum of the density on a bond between two like atoms of a non-metal or metalloid to those atoms.", "Electrons between the atoms, as in an electride, count as an atom's unless the density has a maximum there.", "The values leave out spin–orbit coupling.", "The remaining notes are on the crystal's structure and ground state.", "r²SCAN can give a metal moments that are too large, or that the real one lacks, and can choose the wrong order."], "structure": {"cell": {"a": 3.778, "b": 7.284, "c": 11.287}, "sites": [["Ni", "4g", 0, 0.2458, 0], ["Ni", "8l", 0, 0.2505, 0.3333], ["Pt", "2b", 0, 0.5, 0.5], ["Pt", "4i", 0, 0, 0.1688], ["Pt", "4j", 0.5, 0, 0.342], ["Ga", "2c", 0.5, 0.5, 0]], "relaxed_in": "r²SCAN", "starting_structure": "a calculated one from the Alexandria database"}, "values": {"mean_charges_e": {"Ni": 0.32, "Pt": -0.52, "Ga": 0.68}, "charges_of_unlike_sites_e": {"Pt1": -0.4, "Pt2": -0.43, "Pt3": -0.66}, "mean_basin_volumes_Å3": {"Ni": 10.2, "Pt": 16.6, "Ga": 10.9}}, "ground_state": {"method": "r²SCAN", "program": "our DFT code", "energy_above_hull_meV_per_atom": 36, "magnetic_order": "ferromagnetic"}, "run_times": {"this_property": ["Our DFT code, r²SCAN single point with Bader charges (12 atoms, 675 k-points, spin-polarised): 59 s on 16 vCPUs (AMD EPYC)."]}}